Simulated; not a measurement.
{"formula": "MgZn7Se8", "space_group": "F-43m", "property": "a dopant's or impurity's charge states, levels and formation energy", "of": {"defect": "Rh on Zn's site", "site": ["Zn", "4b", 0.5, 0.5, 0.5]}, "series": ["Guests on Zn's site in MgZn7Se8 (F-43m)", "Rh on Zn's site in different crystals"], "results": {"r²SCAN": {"method": {"name": "r²SCAN supercell at one k-point, searched from several starting structures in PBEsol, corrected for its size, and set against HSE06's band edges, with the energies of the states that are stable or nearly so from a larger supercell of 128 atoms", "program": "VASP 6.6.1 for the supercells and the alignment of the band edges, and our DFT code for the host's permittivities, gap in HSE06 and competing phases, with our own scripts for the search, the relaxations and the size correction", "known_error": "As it's run here, against 33 measured levels of 4d and 5d metals on a site (21 in Si or Ge), this method was 0.18 eV off on average, or 14% of the gap (35% at worst), and mostly too high, where guessing mid-gap is 26% off. Any that it didn't find in the gap (5) count as at its edge. That passed our mark. The tests of the method as it's run here weren't blind: the calculation, and our rules for which values count, were refined after results on those cases had been seen, though nothing was fitted to them. Formation energies were checked only for 8 interstitial 3d metals in Si, and were 0.43 eV (16%) from measured ones on average, and mostly too low.", "formation_energies": "They are VASP's, all shifted by under 0.01 eV, which is our DFT code's difference from it on single points at a charge of 0, each with its own elements. That is because VASP's PAW files here are lighter."}, "values": {"host_band_gap_in_HSE06_eV": 2.5, "stable_charges": [2, 1, 0, -1], "transition_levels": [{"charges": "+2/+1", "above_valence_band_eV": 0.15, "below_conduction_band_eV": 2.35}, {"charges": "+1/0", "above_valence_band_eV": 0.55, "below_conduction_band_eV": 1.94}, {"charges": "0/-1", "above_valence_band_eV": 2.06, "below_conduction_band_eV": 0.43}], "formation_energy_with_fermi_level_at_valence_band_top_eV": {"+3": 1.13, "+2": 0.88, "+1": 1.03, "0": 1.58, "-1": 3.64, "-2": 6.88}, "formation_energy_with_fermi_level_in_mid_gap_eV": 1.58, "growth_for_these_energies": {"favours_the_defect": "most", "chemical_potentials_from_elements_at_0_K_eV": {"Rh": -0.02, "Zn": -0.85}, "in_equilibrium_with": ["the phases into which the crystal would decompose, in its place", "solid RhZn from the Materials Project", "solid Rh₃Se₄ (structure by analogy)", "solid ZnSe from the Materials Project"]}, "unpaired_electrons": {"+2": 1, "+1": 2, "0": 3, "-1": 2}}, "bader_charges": {"method": "Bader's partition of r²SCAN's density in our DFT code, on VASP's structures and spins, in units of e. They are usually much smaller than formal charges.", "by_the_cell's_charge": {"+2": {"guest": 0.41, "atom_that_it_replaces": 0.84, "nearest_neighbours": [{"element": "Se", "count": 4, "mean_charge": -0.57, "in_the_perfect_crystal": -0.84}]}, "+1": {"guest": 0.43, "atom_that_it_replaces": 0.84, "nearest_neighbours": [{"element": "Se", "count": 4, "mean_charge": -0.65, "in_the_perfect_crystal": -0.84}]}, "0": {"guest": 0.44, "atom_that_it_replaces": 0.84, "nearest_neighbours": [{"element": "Se", "count": 4, "mean_charge": -0.75, "in_the_perfect_crystal": -0.84}]}, "−1": {"guest": 0.25, "atom_that_it_replaces": 0.84, "nearest_neighbours": [{"element": "Se", "count": 4, "mean_charge": -0.78, "in_the_perfect_crystal": -0.84}]}}}, "second_code": {"method": "Our DFT code repeated the stable states in r²SCAN as single points on VASP's structures and spins, with its own PAW files and its own energies of the elements. It then searched each for a lower electronic state, with the spin free and the atoms held. The structures, the band edges, any change in a larger supercell and any hydrogen-like estimate are taken from the first calculation, so those aren't checked.", "levels_above_valence_band": {"(+2/+1)": {"VASP_eV": 0.15, "dft_eV": 0.15, "difference_as_percent_of_the_gap": -0.1}, "(+1/0)": {"VASP_eV": 0.55, "dft_eV": 0.52, "difference_as_percent_of_the_gap": -1.2}, "(0/−1)": {"VASP_eV": 2.06, "dft_eV": 2.07, "difference_as_percent_of_the_gap": 0.2}}, "formation_energy_from_the_elements_in_mid_gap": {"VASP_eV": 2.41, "dft_eV": 2.42, "difference_as_percent": 0.0}, "search_by_charge": {"+2": "It found no state more than 0.05 eV lower.", "+1": "It found no state more than 0.05 eV lower.", "0": "It found no state more than 0.05 eV lower.", "−1": "It found no state more than 0.05 eV lower."}}}, "HSE06": {"method": {"name": "HSE06 supercell at one k-point, with the atoms relaxed from where r²SCAN left them after a search in PBEsol, and corrected for its size, with r²SCAN's changes of energy in a larger supercell of 128 atoms", "program": "Our DFT code, after the semilocal runs in VASP 6.6.1, with our own scripts for the search, the relaxations and the size correction", "known_error": "As it's run here, against 33 measured levels of 4d and 5d metals on a site (21 in Si or Ge), this method was 0.12 eV off on average, or 10% of the gap (32% at worst), and mostly too high, where guessing mid-gap is 26% off. Any that it didn't find in the gap (6) count as at its edge. That passed our mark. The tests of the method as it's run here weren't blind: the calculation, and our rules for which values count, were refined after results on those cases had been seen, though nothing was fitted to them."}, "values": {"host_band_gap_eV": 2.5, "stable_charges": [1, 0, -1], "transition_levels": [{"charges": "+1/0", "above_valence_band_eV": 0.29, "below_conduction_band_eV": 2.21}, {"charges": "0/-1", "above_valence_band_eV": 2.03, "below_conduction_band_eV": 0.47}], "capture_of_a_carrier": {"charge_before": -1, "captures": "hole", "zero_phonon_line_eV": 2.03, "relaxation_energy_eV": 0.27, "mean_phonon_energy_meV": 20, "huang_rhys_factor": 13.4, "classical_barrier_to_nonradiative_capture_eV": 2.85, "emission_peak_if_radiative_eV": 1.76, "emission_width_at_300_K_eV": 0.29}}}, "DD-RSH-CAM": {"method": {"name": "DD-RSH-CAM supercell at one k-point, with the atoms relaxed from where r²SCAN left them after a search in PBEsol, and corrected for its size, with r²SCAN's changes of energy in a larger supercell of 128 atoms", "program": "Our DFT code, after the semilocal runs in VASP 6.6.1, with our own scripts for the search, the relaxations and the size correction", "known_error": "As it's run here, against 31 measured levels of 4d and 5d metals on a site (21 in Si or Ge), this method was 0.17 eV off on average, or 13% of the gap (32% at worst), and mostly too high, where guessing mid-gap is 25% off. Any that it didn't find in the gap (6) count as at its edge. That passed our mark. It gave no value for 2 more. The tests of the method as it's run here weren't blind: the calculation, and our rules for which values count, were refined after results on those cases had been seen, though nothing was fitted to them."}, "values": {"host_band_gap_eV": 3.2, "stable_charges": [1, 0, -1], "transition_levels": [{"charges": "+1/0", "above_valence_band_eV": 0.28, "below_conduction_band_eV": 2.92}, {"charges": "0/-1", "above_valence_band_eV": 2.42, "below_conduction_band_eV": 0.79}], "capture_of_a_carrier": {"charge_before": -1, "captures": "hole", "zero_phonon_line_eV": 2.42, "relaxation_energy_eV": 0.29, "mean_phonon_energy_meV": 21, "huang_rhys_factor": 13.6, "classical_barrier_to_nonradiative_capture_eV": 3.88, "emission_peak_if_radiative_eV": 2.12, "emission_width_at_300_K_eV": 0.3}}}}, "formation_energy_from_the_elements_in_mid_gap": {"about": "The guest comes from its element at 0 K, and any atom that it replaces returns to its own, so no compound limits their chemical potentials. The Fermi level is in the middle of HSE06's gap, and each method has its own lowest charge there. The elements have r²SCAN's structures and magnetic orders in each method, but for weak moments and moves worth under 0.05 eV, and any change that r²SCAN found in a larger supercell is added in each. Unless it's noted otherwise, the r²SCAN and rev-vdW-DF2 values are VASP's, shifted by our DFT code's difference from it on single points in r²SCAN. The HSE06 value comes from the same code and supercells as its levels, with no dispersion forces. The rev-vdW-DF2 value comes from single points in VASP on r²SCAN's structures and spins, at each charge within 0.5 eV of the lowest in r²SCAN. HSE06's and rev-vdW-DF2's formation energies haven't been checked against measurements. HSE06's value rests on elemental Rh, and a hybrid is poorly suited to a metal with partly filled d bands.", "r²SCAN": {"program": "VASP, shifted towards our DFT code", "charge": 0, "energy_eV": 2.42}, "HSE06": {"program": "our DFT code", "charge": 0, "energy_eV": 1.99, "by_charge_with_fermi_level_at_valence_band_top_eV": {"+1": 1.7, "0": 1.99, "−1": 4.03}}, "rev-vdW-DF2": {"program": "VASP, shifted towards our DFT code", "charge": 0, "energy_eV": 2.75}, "agreement": {"on_the_sign": "they agree", "spread_eV": 0.76, "spread_as_percent_of_the_mean_size": 32}}, "explaining_quantities": {"about": "These are for the first supercell, and the charges that came out stable, except those whose energy is only an estimate. Each functional relaxes from the last one's structure, and stops once it's predicted to gain under 8 meV more (16 in r²SCAN, after its first step), so distances may be a few hundredths of an Å off its own minimum, or still the last one's. One k-point can split bonds that should be equal, by as much as 6% for a soft centre in a narrow gap, and so a splitting of that size doesn't show a real distortion. A guest's move off its site may be false too. Orbitals are Kohn–Sham ones at the supercell's one k-point, which misses the band edges, and count from that functional's own valence-band top with no correction for the cell's charge, so they aren't transition levels. The nearest atoms needn't all be bonded.", "host_band_edges_on_r²SCAN's_structure_with_the_mean_potentials_aligned": {"r²SCAN": {"valence_band_top_eV": 0.0, "conduction_band_bottom_eV": 1.95}, "HSE06": {"valence_band_top_eV": -0.34, "conduction_band_bottom_eV": 2.16}}, "host_static_permittivity_in_r²SCAN_principal_values": [9.2, 9.2, 9.2], "r²SCAN": {"moments_and_shares": "within VASP's atomic spheres", "nearest_atoms_of_the_replaced_atom_Å": {"Se": [2.47, 2.47, 2.47, 2.47]}, "by_charge": {"+2": {"nearest_atoms_Å": {"Se": [2.42, 2.42, 2.42, 2.46]}, "guest_off_its_site_Å": 0.0, "largest_move_of_a_host_atom_Å": 0.09, "the_cell's_moment_μB": 1, "moment_on_the_guest_μB": 0.65, "highest_filled_orbital": {"eV": -0.07, "percent_on_the_guest": 43}, "lowest_empty_orbital": {"eV": 0.41, "percent_on_the_guest": 42}}, "+1": {"nearest_atoms_Å": {"Se": [2.44, 2.47, 2.48, 2.51]}, "guest_off_its_site_Å": 0.05, "largest_move_of_a_host_atom_Å": 0.09, "the_cell's_moment_μB": 2, "moment_on_the_guest_μB": 1.28, "highest_filled_orbital": {"eV": 0.23, "percent_on_the_guest": 33}, "lowest_empty_orbital": {"eV": 0.45, "percent_on_the_guest": 42}}, "0": {"nearest_atoms_Å": {"Se": [2.53, 2.53, 2.53, 2.53]}, "guest_off_its_site_Å": 0.02, "largest_move_of_a_host_atom_Å": 0.07, "the_cell's_moment_μB": 3, "moment_on_the_guest_μB": 1.89, "highest_filled_orbital": {"eV": 0.31, "percent_on_the_guest": 34}, "lowest_empty_orbital": {"eV": 1.52, "percent_on_the_guest": 73}}, "-1": {"nearest_atoms_Å": {"Se": [2.54, 2.54, 2.54, 2.54]}, "guest_off_its_site_Å": 0.18, "largest_move_of_a_host_atom_Å": 0.25, "the_cell's_moment_μB": 2, "moment_on_the_guest_μB": 1.47, "highest_filled_orbital": {"eV": 1.47, "percent_on_the_guest": 74}, "lowest_empty_orbital": {"eV": 2.49, "percent_on_the_guest": 78}}}}, "HSE06": {"moments_and_shares": "Hirshfeld's and Voronoi's, in our DFT code", "nearest_atoms_of_the_replaced_atom_Å": {"Se": [2.47, 2.47, 2.47, 2.47]}, "by_charge": {"+1": {"nearest_atoms_Å": {"Se": [2.41, 2.44, 2.45, 2.48]}, "guest_off_its_site_Å": 0.05, "largest_move_of_a_host_atom_Å": 0.11, "the_cell's_moment_μB": 2, "moment_on_the_guest_μB": 1.29, "highest_filled_orbital": {"eV": 0.1, "percent_on_the_guest": 17}, "lowest_empty_orbital": {"eV": 0.93, "percent_on_the_guest": 35}}, "0": {"nearest_atoms_Å": {"Se": [2.5, 2.5, 2.5, 2.51]}, "guest_off_its_site_Å": 0.02, "largest_move_of_a_host_atom_Å": 0.04, "the_cell's_moment_μB": 3, "moment_on_the_guest_μB": 1.99, "highest_filled_orbital": {"eV": 0.19, "percent_on_the_guest": 18}, "lowest_empty_orbital": {"eV": 2.27, "percent_on_the_guest": 59}}, "-1": {"nearest_atoms_Å": {"Se": [2.52, 2.52, 2.52, 2.52]}, "guest_off_its_site_Å": 0.19, "largest_move_of_a_host_atom_Å": 0.24, "the_cell's_moment_μB": 2, "moment_on_the_guest_μB": 1.53, "highest_filled_orbital": {"eV": 1.28, "percent_on_the_guest": 56}, "lowest_empty_orbital": {"eV": 3.44, "percent_on_the_guest": 1}}}}, "DD-RSH-CAM": {"moments_and_shares": "Hirshfeld's and Voronoi's, in our DFT code", "nearest_atoms_of_the_replaced_atom_Å": {"Se": [2.47, 2.47, 2.47, 2.47]}, "by_charge": {"+1": {"nearest_atoms_Å": {"Se": [2.42, 2.44, 2.44, 2.46]}, "guest_off_its_site_Å": 0.04, "largest_move_of_a_host_atom_Å": 0.1, "the_cell's_moment_μB": 2, "moment_on_the_guest_μB": 1.6, "highest_filled_orbital": {"eV": 0.0, "percent_on_the_guest": 10}, "lowest_empty_orbital": {"eV": 1.1, "percent_on_the_guest": 27}}, "0": {"nearest_atoms_Å": {"Se": [2.5, 2.5, 2.5, 2.51]}, "guest_off_its_site_Å": 0.02, "largest_move_of_a_host_atom_Å": 0.04, "the_cell's_moment_μB": 3, "moment_on_the_guest_μB": 2.15, "highest_filled_orbital": {"eV": 0.09, "percent_on_the_guest": 11}, "lowest_empty_orbital": {"eV": 3.13, "percent_on_the_guest": 59}}, "-1": {"nearest_atoms_Å": {"Se": [2.53, 2.54, 2.54, 2.55]}, "guest_off_its_site_Å": 0.2, "largest_move_of_a_host_atom_Å": 0.27, "the_cell's_moment_μB": 2, "moment_on_the_guest_μB": 1.65, "highest_filled_orbital": {"eV": 1.19, "percent_on_the_guest": 53}, "lowest_empty_orbital": {"eV": 4.14, "percent_on_the_guest": 1}}}}}, "structure": {"host": {"relaxed_in": "r²SCAN", "relaxed_by": "our DFT code", "cell": {"a": 11.404}, "sites": [["Mg", "4a", 0, 0, 0], ["Zn", "4b", 0.5, 0.5, 0.5], ["Zn", "24g", 0.0001, 0.25, 0.25], ["Se", "16e", 0.128, 0.128, 0.128], ["Se", "16e", 0.6251, 0.6251, 0.6251]], "starting_structure": "an ordered model of a disordered alloy, made by putting other elements into a structure from the Materials Project or the Crystallography Open Database and relaxing it with the learned potential PET-OMat"}, "defect_in_r²SCAN": {"supercell_vectors_Å": [[0.0, 11.404, 0.0], [-11.404, 0.0, 0.0], [0.0, 0.0, 11.404]], "the_16_nearest_atoms_from_the_guest_by_charge_Å": {"+2": [["Se", 1.41, -1.36, -1.41], ["Se", -1.36, 1.41, -1.41], ["Se", 1.41, 1.41, 1.36], ["Se", -1.42, -1.42, 1.42], ["Zn", -0.05, 2.88, 2.88], ["Zn", 2.88, -0.05, 2.88], ["Zn", 2.88, -2.88, 0.05], ["Zn", -2.88, 2.88, 0.05], ["Zn", -2.88, -0.05, -2.88], ["Zn", -0.05, -2.88, -2.88], ["Zn", 0.06, 2.89, -2.89], ["Zn", 2.89, 0.06, -2.89], ["Zn", 2.89, 2.89, -0.06], ["Zn", -2.89, -2.89, -0.03], ["Zn", 0.03, -2.89, 2.89], ["Zn", -2.9, 0.03, 2.89]], "+1": [["Se", 1.41, 1.41, 1.4], ["Se", 1.48, -1.44, -1.35], ["Se", -1.45, 1.48, -1.36], ["Se", -1.44, -1.44, 1.47], ["Zn", -0.04, -2.87, -2.79], ["Zn", -2.88, -0.04, -2.8], ["Zn", 2.88, 0.02, -2.82], ["Zn", 0.01, 2.88, -2.82], ["Zn", -0.06, 2.84, 2.88], ["Zn", 2.85, -0.06, 2.88], ["Zn", 2.88, 2.87, 0.0], ["Zn", 0.0, -2.89, 2.89], ["Zn", -2.89, 0.0, 2.9], ["Zn", -2.89, -2.89, 0.03], ["Zn", -2.92, 2.89, 0.08], ["Zn", 2.89, -2.92, 0.09]], "0": [["Se", 1.45, 1.45, 1.48], ["Se", -1.46, -1.46, 1.45], ["Se", -1.48, 1.45, -1.45], ["Se", 1.45, -1.48, -1.45], ["Zn", 2.85, 2.85, 0.01], ["Zn", -0.02, 2.85, -2.85], ["Zn", 2.85, -0.02, -2.85], ["Zn", 2.85, -0.03, 2.87], ["Zn", -0.03, 2.85, 2.87], ["Zn", -2.88, 2.85, 0.02], ["Zn", 2.85, -2.88, 0.02], ["Zn", -2.88, -0.02, -2.86], ["Zn", -0.02, -2.88, -2.86], ["Zn", -0.02, -2.88, 2.87], ["Zn", -2.88, -0.02, 2.87], ["Zn", -2.88, -2.88, 0.01]], "-1": [["Se", -1.46, -1.45, 1.48], ["Se", 1.55, -1.28, -1.54], ["Se", -1.29, 1.55, -1.54], ["Se", 1.54, 1.54, 1.3], ["Zn", -2.78, -2.78, -0.05], ["Zn", 0.08, -2.78, 2.8], ["Zn", -2.79, 0.08, 2.8], ["Zn", 0.14, -2.71, -2.92], ["Zn", -2.72, 0.14, -2.92], ["Zn", 2.94, -2.71, -0.12], ["Zn", -2.71, 2.94, -0.13], ["Zn", 2.93, 0.14, 2.73], ["Zn", 0.14, 2.94, 2.73], ["Zn", 2.94, 2.95, -0.07], ["Zn", 0.08, 2.96, -2.95], ["Zn", 2.96, 0.09, -2.96]]}}}, "notes": {"on all the methods": ["Charges from +3 to −3 were calculated, in a supercell of 64 atoms whose images lie 11.4 Å apart. There, at one mean-value k-point, away from Γ, VASP relaxed 82 defect structures with PBEsol, and then, with r²SCAN, the best at each charge that the defect held. A relaxation stops, often at its first step in the second functional, once it is predicted to gain under 4 meV more in the first or 8 meV in the second (16 after its first step), and that gain is counted. One that runs out of steps may have up to 50 meV left. The size correction (after Kumagai and Oba) uses a static permittivity of 9.2. Of the structures in PBEsol, 20 began from random distortions on the reported site, at charges of +3, +2, +1, 0 and −1. Where PBEsol left other forms near the best there, the lowest few were relaxed in r²SCAN too. Last, one in PBEsol began from the best structure of a nearby charge. That stage found no clearly lower state that is counted. Each of two sites of Zn had its own search through the charges. The numbers here are for the site Zn1, on which the defect costs least in r²SCAN, to within 0.05 eV, at a charge of 0.", "The levels on the other site are only for information, and are from r²SCAN's energies in the first supercell, counted from HSE06's valence-band top. On Zn2 it costs 0.05 eV more in mid-gap, and has (+2/+1) at 0.22 eV; (+1/0) at 0.59 eV; (0/−1) at 1.95 eV.", "Only the nearest neighbours are listed, so longer bonds may be left out.", "An element's sites are numbered in the order in which the structure lists them.", "Every value leaves out spin–orbit coupling, which in r²SCAN narrows the host's gap by 0.12 eV (6%).", "The host was relaxed with its symmetry kept. On a coarser k-mesh that both codes took, VASP's gap with the supercell's PAW files differs from our DFT code's in HSE06 by −0.019 eV (−0.7%), and in DD-RSH-CAM by −0.023 eV (−0.7%).", "DD-RSH-CAM's share of exact exchange comes from the electronic permittivity in r²SCAN, and wasn't made self-consistent. Fitted to the screening in the random-phase approximation on r²SCAN's bands, its inverse range is 1.22 Å⁻¹.", "The search can still miss a lower structure. In 91 settled defects of a random sample, twelve further random starting structures at each charge that they held lowered the least energy at some Fermi level by over 0.1 eV in 11, in r²SCAN's first supercell. The median of those falls was 0.4 eV (17% of the gap), and the largest 1.9 eV. Counting unstable charges too, 27 of 424 states fell by over 0.1 eV. This record's values include no such further random structures.", "To scale any error here, 0.1 eV is 4% of this crystal's gap in HSE06. The tests and other runs of ours that the methods' notes cite mostly used earlier builds of the programs."], "on r²SCAN": ["Aligned by the mean electrostatic potential, HSE06's valence-band top lies 0.34 eV below r²SCAN's, and its conduction-band bottom 0.20 eV above r²SCAN's, whose gap is 1.95 eV with the supercell's settings. Unless it is said below, a deep level stays put while those edges move, so its depth changes by that edge's shift.", "With r²SCAN, VASP also relaxed the states that are stable or nearly so in a larger supercell, of 128 atoms whose images lie 16.1 Å apart, and corrected them likewise. That changed their energies by +0.19 eV at +3, +0.18 eV at +2, +0.05 eV at +1, 0.00 eV at 0 and +0.13 eV at −1. The results include those changes, while the structures and the relaxation that follows a capture are the first cell's. Any other charge takes the change of the nearest one that was repeated. A still larger cell might move (+2/+1) and (0/−1) by up to as much again, either way.", "At a charge of +1, with two unpaired electrons and 74% of the atoms' spin on one Rh, it has 4 Se at 2.44 to 2.51 Å, where Zn had 4 Se at 2.47 Å. At a charge of 0, with three unpaired electrons and 75% of the atoms' spin on one Rh, it has 4 Se at 2.53 Å, where Zn had 4 Se at 2.47 Å. At a charge of +2, with one unpaired electron and 69% of the atoms' spin on one Rh, it has 4 Se at 2.42 to 2.46 Å, where Zn had 4 Se at 2.47 Å. At a charge of −1, with two unpaired electrons and 84% of the atoms' spin on one Rh, it has 4 Se at 2.54 Å, where Zn had 4 Se at 2.47 Å.", "These energies put the crystal 8 meV per atom above its competing phases of other formulas, which is within the functional's error, so it is taken as level with them, which narrows the chemical potentials' range or fixes them.", "Of that relaxation, 0.07 eV is the correction for the cell's size, mostly for the ions' polarisation beyond it. The motion and its forces are only those within the cell. By the forces that set off that motion, the phonons' mean energy is 25 meV, and so the Huang–Rhys factor is 8.0. That makes the band 0.16 eV wide at half its height in the cold, and 0.25 eV at 300 K. The two states' parabolas cross 3.9 eV up, which is the classical barrier to capture without light. Any error in HSE06's gap passes into these energies. Stiff modes rule the phonons' mean energy, so the Huang–Rhys factor is a lower bound. This isn't the light of a transition within Rh's own d or f shells, which wasn't calculated. In our tests of an earlier version of this method in GaN, emission peaks were 0.15 to 0.9 eV too low, or 4 to 26% of its gap.", "Where Rh has a partly filled d or f shell, its levels are less sure, since r²SCAN misplaces such a shell. That near the valence-band top, and at so high a charge, (+2/+1) may not lie in the gap at all, given the error of the correction for the cell's size.", "With the Fermi level at the valence-band top, the formation energy is 10.65 eV at a charge of −3. By these runs that charge is never stable, and in a larger cell the defect may not keep it.", "At a charge of +3, where it isn't stable, the last carriers may be the band's own, which only so small a cell holds near the defect. The level (+2/+1) lies inside r²SCAN's own valence band, and would leave the gap if it moved with that edge to HSE06's. HSE06 often makes so wide a gap too narrow, by a few tenths of an eV or, in the widest, by over 2 eV, so levels may lie further from one edge or both than is given, and one just inside the true gap may be missed. The edges' error also passes into the formation energies of charged states, and of those with a shallow or localised carrier.", "The chemical potentials rest on energies at 0 K in r²SCAN, by our DFT code, of the elements, the host and any competing phases, each relaxed within its symmetry and searched for lower magnetic states in small cells. Those phases were picked from lists of known and predicted crystals by earlier calculations and learned potentials' estimates, so one may have been missed. Unmeasured cells that seem to be only the host with a little of the guest weren't counted.", "The potentials depend on a compound of which our lists have no measured structure. If it isn't really so stable, the defect would usually cost less."], "on HSE06": ["Our DFT code then relaxed the perfect cell and seven of the defect's structures in HSE06, on the same lattice. The perfect cell's atoms hardly moved. The valence-band top and the gap of 2.50 eV are HSE06's by our DFT code for the crystal's own cell, whose atoms were relaxed likewise, but on a k-mesh and with its symmetry kept. That hardly changed the gap.", "At each structure's end our DFT code searched for a lower electronic state, with the net spin free. The atoms were held in that search, so it can miss a state that is lower only once they have moved. For the states that count it found none more than 0.03 eV lower.", "With r²SCAN, VASP also relaxed the states that are stable or nearly so in a larger supercell, of 128 atoms whose images lie 16.1 Å apart, and corrected them likewise. That changed their energies by +0.19 eV at +3, +0.18 eV at +2, +0.05 eV at +1, 0.00 eV at 0 and +0.13 eV at −1. HSE06 wasn't run in that cell, and its energies at those charges are given the same changes. A still larger cell might move a level by up to as much again, either way. Any other charge takes the change of the nearest one that was repeated.", "As the Fermi level rises through the gap, the defect's charge goes from +1 to 0, then −1. (+1/0) lies 0.29 eV above the valence-band top and 2.21 eV below the conduction-band bottom. (0/−1) lies 2.03 eV above the valence-band top and 0.47 eV below the conduction-band bottom.", "Counting from the valence-band top, the study from r²SCAN's energies, in the same gap, has (+2/+1) at 0.15 eV; (+1/0) at 0.55 eV; (0/−1) at 2.06 eV.", "At a charge of +1, with two unpaired electrons and 63% of the atoms' spin on one Rh, it has 4 Se at 2.41 to 2.48 Å, where Zn had 4 Se at 2.47 Å. At a charge of 0, with three unpaired electrons and 66% of the atoms' spin on one Rh, it has 4 Se at 2.50 Å, where Zn had 4 Se at 2.47 Å. At a charge of −1, with two unpaired electrons and 77% of the atoms' spin on one Rh, it has 4 Se at 2.52 Å, where Zn had 4 Se at 2.47 Å.", "The defect's own relaxation in HSE06 gained 0.06 eV at +3, 0.05 eV at +2, 0.03 eV at +1, 0.01 eV at 0, 0.01 eV at −1, 0.01 eV at −2 and 0.02 eV at −3.", "At a charge of −1 the defect can capture a hole from the valence-band top, which frees 2.03 eV. The atoms then move, by 3.6 amu^½ Å in mass-weighted distance, and give 0.27 eV to phonons, so the emission peaks at 1.76 eV. Of that relaxation, 0.09 eV is the correction for the cell's size, mostly for the ions' polarisation beyond it. The motion and its forces are only those within the cell. By the forces that set off that motion, the phonons' mean energy is 20 meV, and so the Huang–Rhys factor is 13. That makes the band 0.18 eV wide at half its height in the cold, and 0.29 eV at 300 K. The two states' parabolas cross 2.8 eV up, which is the classical barrier to capture without light. Any error in HSE06's gap passes into these energies. Stiff modes rule the phonons' mean energy, so the Huang–Rhys factor is a lower bound. This isn't the light of a transition within Rh's own d or f shells, which wasn't calculated. This hybrid's light, as it's calculated here, wasn't checked against measurement.", "Where Rh has a partly filled d or f shell, its levels are less sure, since its starting structures and spins come from semilocal functionals, and a hybrid too can misplace such a shell.", "HSE06 often makes so wide a gap too narrow, by a few tenths of an eV or, in the widest, by over 2 eV, so levels may lie further from one edge or both than is given, and one just inside the true gap may be missed."], "on DD-RSH-CAM": ["Our DFT code then relaxed the perfect cell and seven of the defect's structures in DD-RSH-CAM, on the same lattice. The perfect cell's atoms moved by up to 0.01 Å, which gained 0.02 eV, and the defect's structures were given the same moves beforehand. The valence-band top and the gap of 3.20 eV are DD-RSH-CAM's by our DFT code for the crystal's own cell, whose atoms were relaxed likewise, but on a k-mesh and with its symmetry kept. That hardly changed the gap. DD-RSH-CAM's share of exact exchange falls from 100% at short range to 16% at long range, which is the inverse of the crystal's electronic permittivity, and is half way between at 0.4 Å.", "At each structure's end our DFT code searched for a lower electronic state, with the net spin free. The atoms were held in that search, so it can miss a state that is lower only once they have moved. At a charge of −3 it found a state 0.13 eV lower, with a net moment of 0.0 μB, which isn't counted, since a carrier is in a band or a wide orbital there, which gains too much by exchange with itself in so small a cell.", "With r²SCAN, VASP also relaxed the states that are stable or nearly so in a larger supercell, of 128 atoms whose images lie 16.1 Å apart, and corrected them likewise. That changed their energies by +0.19 eV at +3, +0.18 eV at +2, +0.05 eV at +1, 0.00 eV at 0 and +0.13 eV at −1. DD-RSH-CAM wasn't run in that cell, and its energies at those charges are given the same changes. A still larger cell might move a level by up to as much again, either way. Any other charge takes the change of the nearest one that was repeated.", "As the Fermi level rises through the gap, the defect's charge goes from +1 to 0, then −1. (+1/0) lies 0.28 eV above the valence-band top and 2.92 eV below the conduction-band bottom. (0/−1) lies 2.42 eV above the valence-band top and 0.79 eV below the conduction-band bottom.", "Counting from the valence-band top, the study from r²SCAN's energies, in HSE06's gap of 2.5 eV, has (+2/+1) at 0.15 eV; (+1/0) at 0.55 eV; (0/−1) at 2.06 eV.", "At a charge of +1, with two unpaired electrons and 71% of the atoms' spin on one Rh, it has 4 Se at 2.42 to 2.46 Å, where Zn had 4 Se at 2.47 Å. At a charge of 0, with three unpaired electrons and 72% of the atoms' spin on one Rh, it has 4 Se at 2.50 Å, where Zn had 4 Se at 2.47 Å. At a charge of −1, with two unpaired electrons and 83% of the atoms' spin on one Rh, it has 4 Se at 2.54 Å, where Zn had 4 Se at 2.47 Å.", "The defect's own relaxation in DD-RSH-CAM gained 0.12 eV at +3, 0.06 eV at +2, 0.02 eV at +1, 0.01 eV at 0, 0.01 eV at −1, 0.02 eV at −2 and 0.04 eV at −3.", "At a charge of −1 the defect can capture a hole from the valence-band top, which frees 2.42 eV. The atoms then move, by 3.7 amu^½ Å in mass-weighted distance, and give 0.29 eV to phonons, so the emission peaks at 2.12 eV. Of that relaxation, 0.09 eV is the correction for the cell's size, mostly for the ions' polarisation beyond it. The motion and its forces are only those within the cell. By the forces that set off that motion, the phonons' mean energy is 21 meV, and so the Huang–Rhys factor is 14. That makes the band 0.19 eV wide at half its height in the cold, and 0.30 eV at 300 K. The two states' parabolas cross 3.9 eV up, which is the classical barrier to capture without light. Any error in DD-RSH-CAM's gap passes into these energies. Stiff modes rule the phonons' mean energy, so the Huang–Rhys factor is a lower bound. This isn't the light of a transition within Rh's own d or f shells, which wasn't calculated. This hybrid's light, as it's calculated here, wasn't checked against measurement.", "Where Rh has a partly filled d or f shell, its levels are less sure, since its starting structures and spins come from semilocal functionals, and a hybrid too can misplace such a shell."]}, "run_times": ["HSE06 single point, with a search for lower states, in our DFT code, 2 runs (64 atoms): 500 to 1,223 s each on 8 vCPUs (Intel Xeon).", "HSE06 relaxation, with a search for lower states, in our DFT code, 8 runs (64 atoms): 137 to 2,351 s each on 8 vCPUs (AMD EPYC, Intel Xeon).", "HSE06 band edges of the host in our DFT code, 2 runs (16 atoms): 35 to 50 s each on 16 vCPUs (AMD EPYC, Intel Xeon).", "HSE06 relaxation of the host's own cell in our DFT code (16 atoms): 105 s on 8 vCPUs (Intel Xeon).", "DD-RSH-CAM single point, with a search for lower states, in our DFT code, 2 runs (64 atoms): 1,095 to 1,551 s each on 8 vCPUs (Intel Xeon).", "DD-RSH-CAM relaxation, with a search for lower states, in our DFT code, 8 runs (64 atoms): 589 to 5,633 s each on 8 vCPUs (Intel Xeon).", "DD-RSH-CAM band edges of the host in our DFT code, 2 runs (16 atoms): 53 to 81 s each on 16 vCPUs (AMD EPYC, Intel Xeon).", "DD-RSH-CAM relaxation of the host's own cell in our DFT code (16 atoms): 224 s on 8 vCPUs (Intel Xeon).", "HSE06 single point of a reference in our DFT code, 2 runs (1 to 2 atoms): 16 to 20 s each on 8 vCPUs (AMD EPYC).", "r²SCAN single point, with a search for lower states, in our DFT code, 5 runs (64 atoms): 57 to 163 s each on 8 vCPUs (AMD EPYC, Intel Xeon).", "r²SCAN single point of a reference in our DFT code, 2 runs (1 to 2 atoms): 4 to 5 s each on 8 vCPUs (AMD EPYC)."]}